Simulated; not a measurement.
{"formula": "La3Cu3Bi4", "space_group": "I-43d", "property": "point defect", "of": {"defect": "Cu on La's site"}, "method": {"name": "HSE06 supercell at one k-point, with the atoms held where r²SCAN+rVV10 left them after a search in PBEsol, and corrected for its size", "program": "VASP 6.6.1, with our DFT code for the band gap and the permittivities, our DFT code for the step to the valence-band top, and pydefect 0.10.1 for the correction", "known_error": "This sort of defect wasn't checked systematically, but donors' levels deeper than 0.1 eV were 0.3 eV from measured ones on average, and anion vacancies' 0.5 eV. Any check of this hybrid's levels against measurement, here or in the notes, used r²SCAN's step from the supercell's highest filled level to the valence-band top. None was repeated with the hybrid's own step, which is used here. That step is calculated in our DFT code, and is taken to be the same in VASP."}, "notes": ["Charges from 0 to −4 were calculated, in a supercell of 60 atoms whose images lie 10.0 Å apart. There, at one mean-value k-point, away from Γ, VASP relaxed 16 defect structures with PBEsol, and then, with r²SCAN+rVV10, the best at each charge that the defect held. A relaxation stops, often at its first step in the second functional, once it is predicted to gain under 4 meV more in the first or 8 meV in the second, and that gain is counted. One that runs out of steps may have up to 50 meV left. The size correction (after Kumagai and Oba) uses a static permittivity of 28, from our DFT code's perturbation theory with r²SCAN. That functional gives this crystal a direct gap of only 0.49 eV, so the permittivity is a rough one, from a coarse k-mesh that avoids the points of high symmetry.", "Each charge's spin was chosen at a k-point that splits degenerate levels, and in PBEsol unless another came close there, so a higher one may be the true one. Only the nearest neighbours are listed, so longer bonds may be left out.", "The remaining notes are on the crystal's structure and ground state.", "The ground state's band edges weren't searched for again with spin–orbit coupling, so its gap with that may be too wide. The ground state's two gaps alone don't show whether spin–orbit coupling has inverted the bands.", "With spin–orbit coupling a gap in r²SCAN+rVV10 is usually too narrow, unless the bands are inverted, so it needn't be nearer the real one than the gap without."], "caution": "Some of these results are doubtful; see the notes after them.", "structure": {"cell": {"a": 10.024}, "sites": [["La", "12a", 0.375, 0, 0.25], ["Cu", "12b", 0.875, 0, 0.25], ["Bi", "16c", 0.0805, 0.0805, 0.0805]], "relaxed_in": "r²SCAN+rVV10", "starting_structure": "a calculated one from the Materials Project"}, "values": {"host_band_gap_eV": 0.54, "stable_charges": [0, -1, -2], "further_charges_may_be_stable": true, "transition_levels": [{"charges": "0/-1", "above_valence_band_eV": null, "below_conduction_band_eV": null}, {"charges": "-1/-2", "above_valence_band_eV": null, "below_conduction_band_eV": null}]}, "ground_state": {"method": "r²SCAN+rVV10", "program": "our DFT code", "energy_above_hull_meV_per_atom": 8, "magnetic_order": "none"}, "notes_on_the_results": {"notes": ["VASP then ran HSE06 on two of the defect's structures and on the perfect cell, with the atoms held. Those are the states that were stable in r²SCAN or might become so, with any other spin that lay lowest in PBEsol but that neither of the two could hold, and the hybrid hasn't tested any other charge. The valence-band top is the perfect cell's highest level, moved by HSE06's own step from its k-point to the true top, and the gap of 0.5 eV is HSE06's by our DFT code. These values leave out spin–orbit coupling, which narrows the ground state's gap by 0.21 eV. The step from the perfect cell's highest filled level to the valence-band top is 0.19 eV, by two HSE06 runs in our DFT code on r²SCAN+rVV10's structures: the perfect supercell at its one k-point, and the crystal's own cell on a k-mesh. Having only one k-point shifts that level, usually downwards through the exact exchange, and counting the step from it cancels that error.", "A carrier is widely spread in the hybrid. In so small a cell its exchange with itself and the size correction then make its level too deep, so that isn't settled. In our tests such acceptors came out 0.15 to 0.35 eV deeper than measured.", "As the Fermi level rises through the gap, the defect's charge goes from 0 to −1, then −2. (0/−1) isn't settled: at a charge of 0, a further hole may well be held like the one before it, but this method can't show by how much. (−1/−2) isn't settled, and came out 0.14 eV above the valence-band top and 0.40 eV below the conduction-band bottom. It isn't known whether the defect can turn positive.", "Counting from the valence-band top, the study from r²SCAN+rVV10's energies, in the same gap, has (0/−1) shallow, about 0.015 eV from the valence-band top by a hydrogen-like model; (−1/−2) shallow, about 0.06 eV from the valence-band top by a hydrogen-like model.", "At a charge of −2, it has 3 Cu at 2.59 to 3.12 Å, 4 Bi at 2.59 to 3.45 Å and 2 La at 3.34 to 3.45 Å, where La had 4 Cu at 3.07 Å and 8 Bi at 3.44 to 3.50 Å (of which 1 Cu is now 4.55 Å away and 4 Bi are now 4.09 to 4.88 Å away), and lies 1.6 Å off the site. At a charge of −1, with one unpaired electron and 37% of the atoms' spin on six Bi, it has 3 Cu at 2.58 to 3.14 Å, 4 Bi at 2.59 to 3.46 Å and 2 La at 3.32 to 3.43 Å, where La had 4 Cu at 3.07 Å and 8 Bi at 3.44 to 3.50 Å (of which 1 Cu is now 4.59 Å away and 4 Bi are now 4.12 to 4.91 Å away), and lies 1.6 Å off the site.", "At a charge of −1 a carrier has a wide orbital, which in so small a cell gains up to 0.09 eV too much by exchange with itself, so it may be bound that much less.", "Where Cu has a partly filled d or f shell, its levels are less sure, since its structures and spins come from semilocal functionals, and a hybrid too can misplace such a shell. Much of the conduction-band bottom lies on La, whose 4f levels r²SCAN+rVV10 misplaces, so the defect's levels are less sure than usual.", "The remaining notes are on the crystal's structure and ground state.", "In r²SCAN+rVV10, a gap as narrow as this crystal's is often half the real one, or less."]}, "run_times": {"this_property": ["Our DFT code, r²SCAN single point, 2 runs (20 atoms): 20 s (3×3×3 k-mesh) and 39 s (5×5×5 k-mesh) on 4 vCPUs (AMD EPYC).", "Our DFT code, r²SCAN single point with band energies (20 atoms, 4×4×4 k-mesh, bands at 20 k-points): 22 s on 16 vCPUs (AMD EPYC).", "Our DFT code, r²SCAN single point with band energies, 2 runs (20 atoms): 52 s (4×4×4 k-mesh, bands at 9 k-points) and 57 s (32 k-points, bands at 4 k-points) on 4 vCPUs.", "Our DFT code, HSE06 single point with band energies (20 atoms, 3×3×3 k-mesh, bands at 1 k-point): 3.3 min on 16 vCPUs (AMD EPYC).", "Our DFT code, r²SCAN DFPT permittivity and Born charges with their ground state (20 atoms, 3×3×3 k-mesh): 76 s on one H100 GPU.", "Our DFT code, r²SCAN DFPT Γ-point phonons with their ground state (20 atoms, 3×3×3 k-mesh): 2.3 min on one H100 GPU.", "pydefect, finite-size charge corrections, 18 runs: 2 to 4 s each on 4 vCPUs (AMD EPYC), summing to 46 s.", "Our DFT code, HSE06 single point of the perfect supercell for the step to the valence-band top (60 atoms, 1 k-point): 28 s on 16 vCPUs (Intel Xeon).", "Our DFT code, HSE06 single point with band edges for the step to the valence-band top (20 atoms, 64 k-points): 50 s on 16 vCPUs (Intel Xeon).", "Its runs, timed or not, include those on the perfect crystal, and the semilocal search for the defect's structures."]}}